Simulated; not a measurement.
{"material": "amorphous Ba₀.₅Ge₀.₅O₁.₀₉N₀.₂₇ on GaN", "family": "amorphous insulators on GaN and silicon carbide", "design": {"channel": "GaN", "host": "Ba", "guest": "Ge", "share": 0.5, "nitrogen": 0.2}, "what": "one periodic stack of amorphous Ba₀.₅Ge₀.₅O₁.₀₉N₀.₂₇ and GaN(0001), with two interfaces", "formula": "Ba23Ga120Ge23H18N134O57", "method": "Quenched from the melt with the learned potential PET-MAD, and partly relaxed in r²SCAN with the channel's inner planes held. The barriers use this stack's line-up, HSE06 edges for the channel, and dielectric-dependent PBE0 edges for the vibrating glass. The channel is two mirrored halves, whose backs are capped with hydrogen and face each other across a gap.", "check_against_measurements": {"summary": "Barriers for holes were compared with 18 photoemission values from three groups, mostly of simple oxides on GaN. A change of insulator within one group's values was 0.63 eV off, against 1.03 eV for predicting no change, but among the metal oxides alone it was hardly better than predicting no change. Barriers for electrons failed the same check (1.6 eV off, no better than no change), and oxynitrides, the interface's own dipole and the other properties are unchecked.", "properties": {"barrier for holes": {"bar": "missed, with an error in a change of 0.63 eV, where 0.5 was allowed and predicting no change gives 1.03", "least_change_taken_as_resolved": "0.65 eV"}}, "failed": {"barrier for electrons": "an error in a change of 1.63 eV, against a bar of 0.50 and 1.60 for predicting no change"}}, "known_limit": "Against 12 measured cases on GaN and SiC, ten of this method's conduction edges were within about 0.8 eV, as often high as low. MgO's was about 3 eV too low, and that of an oxide of Al and Ti 1.5 eV too high. So a change in the barrier for electrons between insulators was no better than predicting none.", "caveats": ["By our own rule, a cell is partly crystallised if its cations' strongest Bragg peak is over half a perfect crystal's. Glassy ones have 0.15 to 0.4 of it, and some lie between.", "The hybrid's gaps of these glasses can miss those of real films by about 2 eV either way. Silica's is 9.9 eV against a measured 8.9 (Afanas'ev and Stesmans, 2000), and MgO's barriers on GaN are 2.3 eV for holes and 0.1 for electrons, against a measured 1.2 and 2.8 (Supardan and colleagues, 2019)."], "quench_ps": 13.8, "partly_crystallised": false, "strongest_bragg_peak_of_the_cations": 0.179, "barriers_ev": {"electrons": null, "holes": null}, "r2scan_gap_at_one_k_point_ev": 0.047, "largest_force_left_ev_angstrom": 0.07, "structure_from_learned_potential": {"lattice_angstrom": [[9.567, 5.524, 0.0], [-9.567, 5.524, 0.0], [0.0, 0.0, 49.818]], "sites_fractional": [["Ga", 0.9943, 0.5013, 0.562], ["Ga", 0.1629, 0.8365, 0.5618], ["Ga", 0.9946, 1.0, 0.5614], ["Ga", 0.1626, 0.3326, 0.5529], ["Ga", 0.3232, 0.6647, 0.5643], ["Ga", 0.3305, 0.1696, 0.5632], ["Ga", 0.4969, 0.5016, 0.5621], ["Ga", 0.6579, 0.83, 0.5643], ["Ga", 0.4958, 0.0052, 0.563], ["Ga", 0.6639, 0.3363, 0.5621], ["Ga", 0.8287, 0.6695, 0.5652], ["Ga", 0.8281, 0.1668, 0.5641], ["N", 0.1601, 0.6679, 0.5502], ["N", 0.3303, 0.0035, 0.5498], ["N", 0.1649, 0.1664, 0.5488], ["N", 0.33, 0.5016, 0.5495], ["N", 0.4927, 0.8342, 0.552], ["N", 0.4966, 0.334, 0.5505], ["N", 0.6618, 0.6684, 0.5499], ["N", 0.8257, 0.9997, 0.5517], ["N", 0.665, 0.1691, 0.5504], ["N", 0.8281, 0.5023, 0.5502], ["N", 0.9949, 0.8338, 0.5499], ["N", 0.9942, 0.332, 0.5499], ["Ga", 0.1663, 0.6672, 0.5109], ["Ga", 0.3332, 0.0001, 0.5108], ["Ga", 0.167, 0.164, 0.5094], ["Ga", 0.3361, 0.5033, 0.5098], ["Ga", 0.4995, 0.8337, 0.5118], ["Ga", 0.4997, 0.3333, 0.5109], ["Ga", 0.6674, 0.6677, 0.5111], ["Ga", 0.8315, 0.9995, 0.5114], ["Ga", 0.6662, 0.1668, 0.511], ["Ga", 0.8322, 0.5011, 0.511], ["Ga", 0.9987, 0.8321, 0.5109], ["Ga", 0.9963, 0.333, 0.5097], ["N", 0.0, 0.5, 0.4982], ["N", 0.1667, 0.8333, 0.4982], ["N", 0.0, 0.0, 0.4982], ["N", 0.1667, 0.3333, 0.4982], ["N", 0.3333, 0.6667, 0.4982], ["N", 0.3333, 0.1667, 0.4982], ["N", 0.5, 0.5, 0.4982], ["N", 0.6667, 0.8333, 0.4982], ["N", 0.5, 0.0, 0.4982], ["N", 0.6667, 0.3333, 0.4982], ["N", 0.8333, 0.6667, 0.4982], ["N", 0.8333, 0.1667, 0.4982], ["Ga", 0.0, 0.5, 0.4589], ["Ga", 0.1667, 0.8333, 0.4589], ["Ga", 0.0, 0.0, 0.4589], ["Ga", 0.1667, 0.3333, 0.4589], ["Ga", 0.3333, 0.6667, 0.4589], ["Ga", 0.3333, 0.1667, 0.4589], ["Ga", 0.5, 0.5, 0.4589], ["Ga", 0.6667, 0.8333, 0.4589], ["Ga", 0.5, 0.0, 0.4589], ["Ga", 0.6667, 0.3333, 0.4589], ["Ga", 0.8333, 0.6667, 0.4589], ["Ga", 0.8333, 0.1667, 0.4589], ["N", 0.1667, 0.6667, 0.4461], ["N", 0.3333, 1.0, 0.4461], ["N", 0.1667, 0.1667, 0.4461], ["N", 0.3333, 0.5, 0.4461], ["N", 0.5, 0.8333, 0.4461], ["N", 0.5, 0.3333, 0.4461], ["N", 0.6667, 0.6667, 0.4461], ["N", 0.8333, 1.0, 0.4461], ["N", 0.6667, 0.1667, 0.4461], ["N", 0.8333, 0.5, 0.4461], ["N", 0.0, 0.8333, 0.4461], ["N", 1.0, 0.3333, 0.4461], ["Ga", 0.1667, 0.6667, 0.4068], ["Ga", 0.3333, 1.0, 0.4068], ["Ga", 0.1667, 0.1667, 0.4068], ["Ga", 0.3333, 0.5, 0.4068], ["Ga", 0.5, 0.8333, 0.4068], ["Ga", 0.5, 0.3333, 0.4068], ["Ga", 0.6667, 0.6667, 0.4068], ["Ga", 0.8333, 1.0, 0.4068], ["Ga", 0.6667, 0.1667, 0.4068], ["Ga", 0.8333, 0.5, 0.4068], ["Ga", 0.0, 0.8333, 0.4068], ["Ga", 1.0, 0.3333, 0.4068], ["N", 0.0, 0.5, 0.394], ["N", 0.1667, 0.8333, 0.394], ["N", 0.0, 0.0, 0.394], ["N", 0.1667, 0.3333, 0.394], ["N", 0.3333, 0.6667, 0.394], ["N", 0.3333, 0.1667, 0.394], ["N", 0.5, 0.5, 0.394], ["N", 0.6667, 0.8333, 0.394], ["N", 0.5, 0.0, 0.394], ["N", 0.6667, 0.3333, 0.394], ["N", 0.8333, 0.6667, 0.394], ["N", 0.8333, 0.1667, 0.394], ["Ga", 0.0, 0.5, 0.3547], ["Ga", 0.1667, 0.8333, 0.3547], ["Ga", 0.0, 0.0, 0.3547], ["Ga", 0.1667, 0.3333, 0.3547], ["Ga", 0.3333, 0.6667, 0.3547], ["Ga", 0.3333, 0.1667, 0.3547], ["Ga", 0.5, 0.5, 0.3547], ["Ga", 0.6667, 0.8333, 0.3547], ["Ga", 0.5, 0.0, 0.3547], ["Ga", 0.6667, 0.3333, 0.3547], ["Ga", 0.8333, 0.6667, 0.3547], ["Ga", 0.8333, 0.1667, 0.3547], ["N", 0.1667, 0.6667, 0.3418], ["N", 0.3333, 1.0, 0.3418], ["N", 0.1667, 0.1667, 0.3418], ["N", 0.3333, 0.5, 0.3418], ["N", 0.5, 0.8333, 0.3418], ["N", 0.5, 0.3333, 0.3418], ["N", 0.6667, 0.6667, 0.3418], ["N", 0.8333, 1.0, 0.3418], ["N", 0.6667, 0.1667, 0.3418], ["N", 0.8333, 0.5, 0.3418], ["N", 0.0, 0.8333, 0.3418], ["N", 1.0, 0.3333, 0.3418], ["H", 0.3333, 1.0, 0.3213], ["H", 0.1667, 0.1667, 0.3213], ["H", 0.3333, 0.5, 0.3213], ["H", 0.5, 0.8333, 0.3213], ["H", 0.6667, 0.6667, 0.3213], ["H", 0.6667, 0.1667, 0.3213], ["H", 0.8333, 0.5, 0.3213], ["H", 0.0, 0.8333, 0.3213], ["H", 1.0, 0.3333, 0.3213], ["Ga", 0.0037, 0.4965, 0.0016], ["Ga", 0.1714, 0.8324, 0.9998], ["Ga", 0.0087, 0.0017, 0.0017], ["Ga", 0.1771, 0.338, 0.9961], ["Ga", 0.3391, 0.6679, 0.9999], ["Ga", 0.3408, 0.166, 0.9994], ["Ga", 0.506, 0.5029, 0.9986], ["Ga", 0.6725, 0.8335, 0.0011], ["Ga", 0.5065, 0.9985, 0.0017], ["Ga", 0.6726, 0.3309, 0.0016], ["Ga", 0.8365, 0.664, 0.9994], ["Ga", 0.8394, 0.1642, 0.0049], ["N", 0.1702, 0.6657, 0.0121], ["N", 0.3377, 0.9992, 0.0129], ["N", 0.1759, 0.1705, 0.0117], ["N", 0.3396, 0.5016, 0.0125], ["N", 0.5055, 0.8322, 0.0132], ["N", 0.5054, 0.3345, 0.0114], ["N", 0.672, 0.6665, 0.0129], ["N", 0.8394, 0.9977, 0.0141], ["N", 0.671, 0.1641, 0.0142], ["N", 0.8378, 0.4999, 0.0131], ["N", 0.004, 0.8311, 0.0119], ["N", 0.0087, 0.3321, 0.0131], ["Ga", 0.1677, 0.6669, 0.052], ["Ga", 0.3335, 0.0001, 0.0522], ["Ga", 0.1686, 0.1687, 0.0516], ["Ga", 0.3339, 0.4997, 0.0516], ["Ga", 0.5004, 0.8326, 0.0525], ["Ga", 0.5002, 0.3339, 0.0517], ["Ga", 0.6669, 0.666, 0.0521], ["Ga", 0.8337, 0.9987, 0.0532], ["Ga", 0.6665, 0.1662, 0.0533], ["Ga", 0.834, 0.5006, 0.0524], ["Ga", 0.0003, 0.8325, 0.052], ["Ga", 0.0029, 0.3341, 0.0525], ["N", 0.0, 0.5, 0.065], ["N", 0.1667, 0.8333, 0.065], ["N", 0.0, 0.0, 0.065], ["N", 0.1667, 0.3333, 0.065], ["N", 0.3333, 0.6667, 0.065], ["N", 0.3333, 0.1667, 0.065], ["N", 0.5, 0.5, 0.065], ["N", 0.6667, 0.8333, 0.065], ["N", 0.5, 0.0, 0.065], ["N", 0.6667, 0.3333, 0.065], ["N", 0.8333, 0.6667, 0.065], ["N", 0.8333, 0.1667, 0.065], ["Ga", 0.0, 0.5, 0.1043], ["Ga", 0.1667, 0.8333, 0.1043], ["Ga", 0.0, 0.0, 0.1043], ["Ga", 0.1667, 0.3333, 0.1043], ["Ga", 0.3333, 0.6667, 0.1043], ["Ga", 0.3333, 0.1667, 0.1043], ["Ga", 0.5, 0.5, 0.1043], ["Ga", 0.6667, 0.8333, 0.1043], ["Ga", 0.5, 0.0, 0.1043], ["Ga", 0.6667, 0.3333, 0.1043], ["Ga", 0.8333, 0.6667, 0.1043], ["Ga", 0.8333, 0.1667, 0.1043], ["N", 0.1667, 0.6667, 0.1171], ["N", 0.3333, 1.0, 0.1171], ["N", 0.1667, 0.1667, 0.1171], ["N", 0.3333, 0.5, 0.1171], ["N", 0.5, 0.8333, 0.1171], ["N", 0.5, 0.3333, 0.1171], ["N", 0.6667, 0.6667, 0.1171], ["N", 0.8333, 1.0, 0.1171], ["N", 0.6667, 0.1667, 0.1171], ["N", 0.8333, 0.5, 0.1171], ["N", 0.0, 0.8333, 0.1171], ["N", 1.0, 0.3333, 0.1171], ["Ga", 0.1667, 0.6667, 0.1564], ["Ga", 0.3333, 1.0, 0.1564], ["Ga", 0.1667, 0.1667, 0.1564], ["Ga", 0.3333, 0.5, 0.1564], ["Ga", 0.5, 0.8333, 0.1564], ["Ga", 0.5, 0.3333, 0.1564], ["Ga", 0.6667, 0.6667, 0.1564], ["Ga", 0.8333, 1.0, 0.1564], ["Ga", 0.6667, 0.1667, 0.1564], ["Ga", 0.8333, 0.5, 0.1564], ["Ga", 0.0, 0.8333, 0.1564], ["Ga", 1.0, 0.3333, 0.1564], ["N", 0.0, 0.5, 0.1692], ["N", 0.1667, 0.8333, 0.1692], ["N", 0.0, 0.0, 0.1692], ["N", 0.1667, 0.3333, 0.1692], ["N", 0.3333, 0.6667, 0.1692], ["N", 0.3333, 0.1667, 0.1692], ["N", 0.5, 0.5, 0.1692], ["N", 0.6667, 0.8333, 0.1692], ["N", 0.5, 0.0, 0.1692], ["N", 0.6667, 0.3333, 0.1692], ["N", 0.8333, 0.6667, 0.1692], ["N", 0.8333, 0.1667, 0.1692], ["Ga", 0.0, 0.5, 0.2085], ["Ga", 0.1667, 0.8333, 0.2085], ["Ga", 0.0, 0.0, 0.2085], ["Ga", 0.1667, 0.3333, 0.2085], ["Ga", 0.3333, 0.6667, 0.2085], ["Ga", 0.3333, 0.1667, 0.2085], ["Ga", 0.5, 0.5, 0.2085], ["Ga", 0.6667, 0.8333, 0.2085], ["Ga", 0.5, 0.0, 0.2085], ["Ga", 0.6667, 0.3333, 0.2085], ["Ga", 0.8333, 0.6667, 0.2085], ["Ga", 0.8333, 0.1667, 0.2085], ["N", 0.1667, 0.6667, 0.2214], ["N", 0.3333, 1.0, 0.2214], ["N", 0.1667, 0.1667, 0.2214], ["N", 0.3333, 0.5, 0.2214], ["N", 0.5, 0.8333, 0.2214], ["N", 0.5, 0.3333, 0.2214], ["N", 0.6667, 0.6667, 0.2214], ["N", 0.8333, 1.0, 0.2214], ["N", 0.6667, 0.1667, 0.2214], ["N", 0.8333, 0.5, 0.2214], ["N", 0.0, 0.8333, 0.2214], ["N", 1.0, 0.3333, 0.2214], ["H", 0.3333, 1.0, 0.2419], ["H", 0.1667, 0.1667, 0.2419], ["H", 0.3333, 0.5, 0.2419], ["H", 0.5, 0.8333, 0.2419], ["H", 0.6667, 0.6667, 0.2419], ["H", 0.6667, 0.1667, 0.2419], ["H", 0.8333, 0.5, 0.2419], ["H", 0.0, 0.8333, 0.2419], ["H", 1.0, 0.3333, 0.2419], ["O", 0.6548, 0.7923, 0.796], ["O", 0.0567, 0.7312, 0.8795], ["O", 0.0601, 0.4781, 0.6928], ["Ge", 0.2446, 0.6171, 0.6888], ["Ba", 0.9305, 0.2287, 0.8803], ["Ge", 0.3514, 0.5203, 0.9485], ["N", 0.7889, 0.6134, 0.7897], ["O", 0.2279, 0.7488, 0.6715], ["Ba", 0.9722, 0.0464, 0.7674], ["O", 0.9654, 0.4724, 0.5984], ["O", 0.663, 0.1893, 0.853], ["N", 0.9786, 0.5733, 0.8266], ["Ba", 0.0388, 0.7392, 0.7148], ["Ba", 0.1585, 0.8524, 0.7965], ["N", 0.7771, 0.318, 0.7941], ["O", 0.7922, 0.4676, 0.8762], ["O", 0.655, 0.3132, 0.6019], ["Ge", 0.742, 0.173, 0.8195], ["Ge", 0.6198, 0.0876, 0.7679], ["N", 0.7009, 0.8486, 0.9621], ["O", 0.1102, 0.68, 0.758], ["Ge", 0.3512, 0.9869, 0.9507], ["O", 0.7736, 0.0878, 0.7568], ["N", 0.5915, 0.0195, 0.8041], ["Ba", 0.4144, 0.8215, 0.6309], ["O", 0.2526, 0.0817, 0.7665], ["O", 0.9829, 0.4662, 0.9643], ["Ba", 0.1894, 0.169, 0.9288], ["Ba", 0.648, 0.3969, 0.6885], ["Ba", 0.6114, 0.8079, 0.7381], ["O", 0.4913, 0.5087, 0.5993], ["O", 0.0278, 0.0382, 0.5977], ["O", 0.7977, 0.5247, 0.7311], ["Ge", 0.8554, 0.0074, 0.9509], ["N", 0.2013, 0.3593, 0.9583], ["O", 0.8771, 0.0297, 0.9165], ["Ba", 0.5303, 0.8499, 0.9251], ["Ge", 0.4835, 0.171, 0.6161], ["Ba", 0.8399, 0.9883, 0.6372], ["N", 0.3404, 0.5552, 0.667], ["O", 0.4986, 0.9875, 0.9641], ["O", 0.3588, 0.1451, 0.9608], ["Ba", 0.3442, 0.4407, 0.7273], ["Ge", 0.2707, 0.1137, 0.732], ["Ba", 0.6386, 0.4061, 0.9245], ["N", 0.3279, 0.6846, 0.7218], ["O", 0.3317, 0.3703, 0.8365], ["O", 0.0111, 0.2386, 0.6594], ["O", 0.192, 0.8443, 0.9619], ["Ge", 0.1582, 0.008, 0.6118], ["N", 0.3254, 0.169, 0.6026], ["O", 0.0061, 0.0188, 0.9642], ["O", 0.4761, 0.1645, 0.6507], ["Ge", 0.6867, 0.6847, 0.949], ["Ge", 0.9262, 0.3244, 0.6735], ["O", 0.3195, 0.0983, 0.8341], ["O", 0.7375, 0.7134, 0.8444], ["Ba", 0.4997, 0.5889, 0.8676], ["O", 0.3471, 0.6717, 0.9621], ["O", 0.9515, 0.8965, 0.8088], ["O", 0.1486, 0.1704, 0.7246], ["O", 0.4961, 0.0325, 0.6004], ["Ge", 0.7824, 0.7541, 0.8106], ["Ge", 0.6459, 0.3396, 0.8582], ["O", 0.5925, 0.8451, 0.6712], ["Ba", 0.1283, 0.6251, 0.9252], ["Ge", 0.651, 0.6496, 0.6117], ["Ge", 0.8425, 0.3096, 0.9525], ["Ba", 0.2281, 0.4136, 0.6215], ["O", 0.6915, 0.3053, 0.965], ["O", 0.3625, 0.5747, 0.9143], ["O", 0.3634, 0.9629, 0.916], ["O", 0.094, 0.9641, 0.6444], ["Ge", 0.5132, 0.8235, 0.8072], ["Ge", 0.5317, 0.6627, 0.6726], ["Ge", 0.9793, 0.57, 0.8626], ["O", 0.1653, 0.8605, 0.5992], ["O", 0.2854, 0.6315, 0.5996], ["O", 0.8388, 0.1536, 0.9652], ["Ba", 0.1657, 0.4753, 0.8165], ["O", 0.4902, 0.9835, 0.7458], ["N", 0.8154, 0.6731, 0.6024], ["O", 0.564, 0.5457, 0.7555], ["O", 0.6468, 0.4167, 0.8279], ["O", 0.1671, 0.1547, 0.8761], ["O", 0.6345, 0.6359, 0.6472], ["O", 0.8339, 0.3175, 0.9184], ["O", 0.4636, 0.7788, 0.8415], ["Ba", 0.3921, 0.9578, 0.8627], ["O", 0.8279, 0.1823, 0.6021], ["O", 0.4854, 0.2966, 0.8749], ["N", 0.5187, 0.5315, 0.9595], ["O", 0.2307, 0.9823, 0.7082], ["O", 0.8448, 0.7923, 0.7444], ["Ba", 0.9094, 0.3659, 0.7435], ["O", 0.8149, 0.6484, 0.9616], ["Ge", 0.7454, 0.6127, 0.7535], ["Ba", 0.0056, 0.6712, 0.6343], ["Ba", 0.9166, 0.8554, 0.8792], ["Ge", 0.8156, 0.4908, 0.8091], ["O", 0.4293, 0.2485, 0.7178], ["Ba", 0.468, 0.9915, 0.697], ["Ge", 0.3051, 0.2213, 0.8536], ["O", 0.8995, 0.1915, 0.8295], ["O", 0.0723, 0.4893, 0.8737], ["O", 0.176, 0.4658, 0.7634], ["O", 0.6952, 0.686, 0.9135], ["O", 0.5827, 0.6067, 0.7006], ["O", 0.6411, 0.8064, 0.6022], ["Ba", 0.2219, 0.1701, 0.6745], ["Ba", 0.4595, 0.3199, 0.788], ["N", 0.8478, 0.3877, 0.6489], ["Ge", 0.8239, 0.3306, 0.6153], ["Ge", 0.255, 0.6517, 0.7568], ["N", 0.3538, 0.7257, 0.7882], ["O", 0.7935, 0.2435, 0.6974], ["N", 0.6622, 0.2694, 0.7743]]}, "structure_after_r2scan": {"lattice_angstrom": [[9.567, 5.524, 0.0], [-9.567, 5.524, 0.0], [0.0, 0.0, 49.818]], "sites_fractional": [["Ga", 0.9936, 0.4979, 0.562], ["Ga", 0.1638, 0.8353, 0.5623], ["Ga", 0.9976, 0.0012, 0.5614], ["Ga", 0.159, 0.3295, 0.5638], ["Ga", 0.3228, 0.6596, 0.5647], ["Ga", 0.3276, 0.1692, 0.5634], ["Ga", 0.494, 0.5004, 0.5619], ["Ga", 0.6582, 0.83, 0.5641], ["Ga", 0.4959, 0.0045, 0.5632], ["Ga", 0.6635, 0.3356, 0.5623], ["Ga", 0.8297, 0.6692, 0.5655], ["Ga", 0.8306, 0.1691, 0.5639], ["N", 0.1605, 0.6666, 0.5507], ["N", 0.3305, 0.0029, 0.5501], ["N", 0.1641, 0.1655, 0.5489], ["N", 0.3294, 0.5005, 0.5495], ["N", 0.4926, 0.8338, 0.5522], ["N", 0.4965, 0.3331, 0.5508], ["N", 0.6626, 0.6679, 0.5501], ["N", 0.8266, 0.9995, 0.5519], ["N", 0.6643, 0.1685, 0.5506], ["N", 0.8274, 0.5018, 0.5504], ["N", 0.9957, 0.8325, 0.5502], ["N", 0.9927, 0.3318, 0.5495], ["Ga", 0.1663, 0.6667, 0.5113], ["Ga", 0.3329, 0.0006, 0.5111], ["Ga", 0.1671, 0.1673, 0.5105], ["Ga", 0.3326, 0.5001, 0.511], ["Ga", 0.4986, 0.8328, 0.512], ["Ga", 0.4993, 0.3332, 0.5111], ["Ga", 0.6668, 0.667, 0.5113], ["Ga", 0.8321, 1.0, 0.5116], ["Ga", 0.6669, 0.167, 0.5112], ["Ga", 0.8326, 0.5009, 0.5112], ["Ga", 0.999, 0.8325, 0.5112], ["Ga", 0.9995, 0.333, 0.5108], ["N", 0.0, 0.5, 0.4982], ["N", 0.1667, 0.8333, 0.4982], ["N", 0.0, 0.0, 0.4982], ["N", 0.1667, 0.3333, 0.4982], ["N", 0.3333, 0.6667, 0.4982], ["N", 0.3333, 0.1667, 0.4982], ["N", 0.5, 0.5, 0.4982], ["N", 0.6667, 0.8333, 0.4982], ["N", 0.5, 0.0, 0.4982], ["N", 0.6667, 0.3333, 0.4982], ["N", 0.8333, 0.6667, 0.4982], ["N", 0.8333, 0.1667, 0.4982], ["Ga", 0.0, 0.5, 0.4589], ["Ga", 0.1667, 0.8333, 0.4589], ["Ga", 0.0, 0.0, 0.4589], ["Ga", 0.1667, 0.3333, 0.4589], ["Ga", 0.3333, 0.6667, 0.4589], ["Ga", 0.3333, 0.1667, 0.4589], ["Ga", 0.5, 0.5, 0.4589], ["Ga", 0.6667, 0.8333, 0.4589], ["Ga", 0.5, 0.0, 0.4589], ["Ga", 0.6667, 0.3333, 0.4589], ["Ga", 0.8333, 0.6667, 0.4589], ["Ga", 0.8333, 0.1667, 0.4589], ["N", 0.1667, 0.6667, 0.4461], ["N", 0.3333, 1.0, 0.4461], ["N", 0.1667, 0.1667, 0.4461], ["N", 0.3333, 0.5, 0.4461], ["N", 0.5, 0.8333, 0.4461], ["N", 0.5, 0.3333, 0.4461], ["N", 0.6667, 0.6667, 0.4461], ["N", 0.8333, 1.0, 0.4461], ["N", 0.6667, 0.1667, 0.4461], ["N", 0.8333, 0.5, 0.4461], ["N", 0.0, 0.8333, 0.4461], ["N", 1.0, 0.3333, 0.4461], ["Ga", 0.1667, 0.6667, 0.4068], ["Ga", 0.3333, 1.0, 0.4068], ["Ga", 0.1667, 0.1667, 0.4068], ["Ga", 0.3333, 0.5, 0.4068], ["Ga", 0.5, 0.8333, 0.4068], ["Ga", 0.5, 0.3333, 0.4068], ["Ga", 0.6667, 0.6667, 0.4068], ["Ga", 0.8333, 1.0, 0.4068], ["Ga", 0.6667, 0.1667, 0.4068], ["Ga", 0.8333, 0.5, 0.4068], ["Ga", 0.0, 0.8333, 0.4068], ["Ga", 1.0, 0.3333, 0.4068], ["N", 0.0, 0.5, 0.394], ["N", 0.1667, 0.8333, 0.394], ["N", 0.0, 0.0, 0.394], ["N", 0.1667, 0.3333, 0.394], ["N", 0.3333, 0.6667, 0.394], ["N", 0.3333, 0.1667, 0.394], ["N", 0.5, 0.5, 0.394], ["N", 0.6667, 0.8333, 0.394], ["N", 0.5, 0.0, 0.394], ["N", 0.6667, 0.3333, 0.394], ["N", 0.8333, 0.6667, 0.394], ["N", 0.8333, 0.1667, 0.394], ["Ga", 0.0, 0.5, 0.3547], ["Ga", 0.1667, 0.8333, 0.3547], ["Ga", 0.0, 0.0, 0.3547], ["Ga", 0.1667, 0.3333, 0.3547], ["Ga", 0.3333, 0.6667, 0.3547], ["Ga", 0.3333, 0.1667, 0.3547], ["Ga", 0.5, 0.5, 0.3547], ["Ga", 0.6667, 0.8333, 0.3547], ["Ga", 0.5, 0.0, 0.3547], ["Ga", 0.6667, 0.3333, 0.3547], ["Ga", 0.8333, 0.6667, 0.3547], ["Ga", 0.8333, 0.1667, 0.3547], ["N", 0.1667, 0.6667, 0.3418], ["N", 0.3333, 1.0, 0.3418], ["N", 0.1667, 0.1667, 0.3418], ["N", 0.3333, 0.5, 0.3418], ["N", 0.5, 0.8333, 0.3418], ["N", 0.5, 0.3333, 0.3418], ["N", 0.6667, 0.6667, 0.3418], ["N", 0.8333, 1.0, 0.3418], ["N", 0.6667, 0.1667, 0.3418], ["N", 0.8333, 0.5, 0.3418], ["N", 0.0, 0.8333, 0.3418], ["N", 1.0, 0.3333, 0.3418], ["H", 0.3333, 1.0, 0.3213], ["H", 0.1667, 0.1667, 0.3213], ["H", 0.3333, 0.5, 0.3213], ["H", 0.5, 0.8333, 0.3213], ["H", 0.6667, 0.6667, 0.3213], ["H", 0.6667, 0.1667, 0.3213], ["H", 0.8333, 0.5, 0.3213], ["H", 0.0, 0.8333, 0.3213], ["H", 1.0, 0.3333, 0.3213], ["Ga", 0.0028, 0.4965, 0.0011], ["Ga", 0.1703, 0.8331, 1.0], ["Ga", 0.0068, 0.0013, 0.0015], ["Ga", 0.1752, 0.3367, 0.9962], ["Ga", 0.3376, 0.6679, 0.9999], ["Ga", 0.34, 0.1659, 0.9991], ["Ga", 0.504, 0.5032, 0.9986], ["Ga", 0.6715, 0.8338, 0.001], ["Ga", 0.5058, 0.9986, 0.0015], ["Ga", 0.6716, 0.3314, 0.0015], ["Ga", 0.8346, 0.6635, 0.9992], ["Ga", 0.8385, 0.1646, 0.0046], ["N", 0.169, 0.6659, 0.0122], ["N", 0.3376, 0.9997, 0.013], ["N", 0.1749, 0.1694, 0.0118], ["N", 0.3378, 0.5013, 0.0126], ["N", 0.5045, 0.8323, 0.0132], ["N", 0.5043, 0.3346, 0.0115], ["N", 0.6708, 0.6667, 0.013], ["N", 0.8384, 0.9982, 0.0141], ["N", 0.6703, 0.1644, 0.0142], ["N", 0.8372, 0.5002, 0.0131], ["N", 0.0024, 0.831, 0.012], ["N", 0.0075, 0.3321, 0.0131], ["Ga", 0.1674, 0.6668, 0.052], ["Ga", 0.3335, 0.0003, 0.0522], ["Ga", 0.1685, 0.1685, 0.0515], ["Ga", 0.3336, 0.4997, 0.0516], ["Ga", 0.5003, 0.8326, 0.0524], ["Ga", 0.4999, 0.3339, 0.0517], ["Ga", 0.6668, 0.6661, 0.0521], ["Ga", 0.8337, 0.9989, 0.0532], ["Ga", 0.6664, 0.1663, 0.0532], ["Ga", 0.834, 0.5007, 0.0523], ["Ga", 0.9999, 0.8324, 0.0519], ["Ga", 0.0028, 0.3341, 0.0524], ["N", 0.0, 0.5, 0.065], ["N", 0.1667, 0.8333, 0.065], ["N", 0.0, 0.0, 0.065], ["N", 0.1667, 0.3333, 0.065], ["N", 0.3333, 0.6667, 0.065], ["N", 0.3333, 0.1667, 0.065], ["N", 0.5, 0.5, 0.065], ["N", 0.6667, 0.8333, 0.065], ["N", 0.5, 0.0, 0.065], ["N", 0.6667, 0.3333, 0.065], ["N", 0.8333, 0.6667, 0.065], ["N", 0.8333, 0.1667, 0.065], ["Ga", 0.0, 0.5, 0.1043], ["Ga", 0.1667, 0.8333, 0.1043], ["Ga", 0.0, 0.0, 0.1043], ["Ga", 0.1667, 0.3333, 0.1043], ["Ga", 0.3333, 0.6667, 0.1043], ["Ga", 0.3333, 0.1667, 0.1043], ["Ga", 0.5, 0.5, 0.1043], ["Ga", 0.6667, 0.8333, 0.1043], ["Ga", 0.5, 0.0, 0.1043], ["Ga", 0.6667, 0.3333, 0.1043], ["Ga", 0.8333, 0.6667, 0.1043], ["Ga", 0.8333, 0.1667, 0.1043], ["N", 0.1667, 0.6667, 0.1171], ["N", 0.3333, 1.0, 0.1171], ["N", 0.1667, 0.1667, 0.1171], ["N", 0.3333, 0.5, 0.1171], ["N", 0.5, 0.8333, 0.1171], ["N", 0.5, 0.3333, 0.1171], ["N", 0.6667, 0.6667, 0.1171], ["N", 0.8333, 1.0, 0.1171], ["N", 0.6667, 0.1667, 0.1171], ["N", 0.8333, 0.5, 0.1171], ["N", 0.0, 0.8333, 0.1171], ["N", 1.0, 0.3333, 0.1171], ["Ga", 0.1667, 0.6667, 0.1564], ["Ga", 0.3333, 1.0, 0.1564], ["Ga", 0.1667, 0.1667, 0.1564], ["Ga", 0.3333, 0.5, 0.1564], ["Ga", 0.5, 0.8333, 0.1564], ["Ga", 0.5, 0.3333, 0.1564], ["Ga", 0.6667, 0.6667, 0.1564], ["Ga", 0.8333, 1.0, 0.1564], ["Ga", 0.6667, 0.1667, 0.1564], ["Ga", 0.8333, 0.5, 0.1564], ["Ga", 0.0, 0.8333, 0.1564], ["Ga", 1.0, 0.3333, 0.1564], ["N", 0.0, 0.5, 0.1692], ["N", 0.1667, 0.8333, 0.1692], ["N", 0.0, 0.0, 0.1692], ["N", 0.1667, 0.3333, 0.1692], ["N", 0.3333, 0.6667, 0.1692], ["N", 0.3333, 0.1667, 0.1692], ["N", 0.5, 0.5, 0.1692], ["N", 0.6667, 0.8333, 0.1692], ["N", 0.5, 0.0, 0.1692], ["N", 0.6667, 0.3333, 0.1692], ["N", 0.8333, 0.6667, 0.1692], ["N", 0.8333, 0.1667, 0.1692], ["Ga", 0.0, 0.5, 0.2085], ["Ga", 0.1667, 0.8333, 0.2085], ["Ga", 0.0, 0.0, 0.2085], ["Ga", 0.1667, 0.3333, 0.2085], ["Ga", 0.3333, 0.6667, 0.2085], ["Ga", 0.3333, 0.1667, 0.2085], ["Ga", 0.5, 0.5, 0.2085], ["Ga", 0.6667, 0.8333, 0.2085], ["Ga", 0.5, 0.0, 0.2085], ["Ga", 0.6667, 0.3333, 0.2085], ["Ga", 0.8333, 0.6667, 0.2085], ["Ga", 0.8333, 0.1667, 0.2085], ["N", 0.1667, 0.6667, 0.2214], ["N", 0.3333, 1.0, 0.2214], ["N", 0.1667, 0.1667, 0.2214], ["N", 0.3333, 0.5, 0.2214], ["N", 0.5, 0.8333, 0.2214], ["N", 0.5, 0.3333, 0.2214], ["N", 0.6667, 0.6667, 0.2214], ["N", 0.8333, 1.0, 0.2214], ["N", 0.6667, 0.1667, 0.2214], ["N", 0.8333, 0.5, 0.2214], ["N", 0.0, 0.8333, 0.2214], ["N", 1.0, 0.3333, 0.2214], ["H", 0.3333, 1.0, 0.2419], ["H", 0.1667, 0.1667, 0.2419], ["H", 0.3333, 0.5, 0.2419], ["H", 0.5, 0.8333, 0.2419], ["H", 0.6667, 0.6667, 0.2419], ["H", 0.6667, 0.1667, 0.2419], ["H", 0.8333, 0.5, 0.2419], ["H", 0.0, 0.8333, 0.2419], ["H", 1.0, 0.3333, 0.2419], ["O", 0.6521, 0.7921, 0.7968], ["O", 0.035, 0.7283, 0.8819], ["O", 0.0613, 0.4788, 0.6937], ["Ge", 0.2473, 0.6168, 0.6906], ["Ba", 0.9404, 0.2383, 0.8813], ["Ge", 0.345, 0.5169, 0.9485], ["N", 0.7947, 0.6174, 0.7908], ["O", 0.2334, 0.7492, 0.6731], ["Ba", 0.9739, 0.0477, 0.7716], ["O", 0.9606, 0.4755, 0.5986], ["O", 0.6603, 0.1876, 0.8537], ["N", 0.9698, 0.5681, 0.829], ["Ba", 0.0408, 0.7321, 0.7154], ["Ba", 0.1414, 0.8388, 0.7971], ["N", 0.7823, 0.3198, 0.7953], ["O", 0.7789, 0.4617, 0.8774], ["O", 0.6548, 0.3131, 0.6024], ["Ge", 0.7428, 0.1738, 0.8204], ["Ge", 0.6267, 0.0892, 0.7683], ["N", 0.6986, 0.8486, 0.9621], ["O", 0.1038, 0.6666, 0.7599], ["Ge", 0.3507, 0.9864, 0.9505], ["O", 0.7815, 0.0887, 0.7584], ["N", 0.5956, 0.0209, 0.8047], ["Ba", 0.4185, 0.823, 0.6311], ["O", 0.2441, 0.0676, 0.7683], ["O", 0.9818, 0.4655, 0.964], ["Ba", 0.1846, 0.1624, 0.9282], ["Ba", 0.6477, 0.3917, 0.6901], ["Ba", 0.6231, 0.8182, 0.7362], ["O", 0.4964, 0.5074, 0.5995], ["O", 0.0245, 0.0248, 0.5982], ["O", 0.8, 0.5273, 0.7323], ["Ge", 0.8521, 0.0067, 0.9504], ["N", 0.199, 0.3538, 0.9586], ["O", 0.8734, 0.03, 0.9161], ["Ba", 0.527, 0.8442, 0.9242], ["Ge", 0.4847, 0.17, 0.6165], ["Ba", 0.8418, 0.9908, 0.6354], ["N", 0.345, 0.5508, 0.6714], ["O", 0.4972, 0.9858, 0.9641], ["O", 0.3583, 0.1449, 0.9607], ["Ba", 0.3507, 0.4441, 0.7279], ["Ge", 0.2634, 0.1092, 0.7341], ["Ba", 0.6301, 0.4018, 0.9239], ["N", 0.3266, 0.6851, 0.7239], ["O", 0.3217, 0.3646, 0.836], ["O", 0.0053, 0.2306, 0.6625], ["O", 0.1906, 0.8473, 0.9624], ["Ge", 0.1608, 0.0061, 0.6125], ["N", 0.3265, 0.1677, 0.6033], ["O", 0.0027, 0.0187, 0.9642], ["O", 0.4819, 0.1626, 0.6512], ["Ge", 0.682, 0.6834, 0.9488], ["Ge", 0.9246, 0.3237, 0.6746], ["O", 0.3088, 0.091, 0.8341], ["O", 0.7189, 0.6953, 0.845], ["Ba", 0.4869, 0.5829, 0.8673], ["O", 0.3424, 0.6691, 0.9624], ["O", 0.9407, 0.8927, 0.815], ["O", 0.1463, 0.1728, 0.7281], ["O", 0.4966, 0.031, 0.6008], ["Ge", 0.7725, 0.7466, 0.812], ["Ge", 0.6379, 0.3353, 0.8581], ["O", 0.5909, 0.8456, 0.674], ["Ba", 0.1246, 0.6343, 0.9248], ["Ge", 0.6535, 0.651, 0.6117], ["Ge", 0.8393, 0.3097, 0.9521], ["Ba", 0.2507, 0.4179, 0.6235], ["O", 0.6896, 0.3072, 0.9651], ["O", 0.3537, 0.5701, 0.9145], ["O", 0.3584, 0.9569, 0.9161], ["O", 0.0982, 0.9652, 0.6455], ["Ge", 0.513, 0.8255, 0.8082], ["Ge", 0.5365, 0.6647, 0.6741], ["Ge", 0.9663, 0.5685, 0.8648], ["O", 0.1682, 0.8581, 0.6], ["O", 0.2929, 0.633, 0.6008], ["O", 0.8379, 0.1542, 0.9652], ["Ba", 0.1531, 0.4664, 0.8161], ["O", 0.5001, 0.9852, 0.7458], ["N", 0.8181, 0.6743, 0.6031], ["O", 0.5672, 0.5493, 0.7568], ["O", 0.6379, 0.4093, 0.8276], ["O", 0.1636, 0.1552, 0.8763], ["O", 0.6315, 0.6386, 0.6473], ["O", 0.8233, 0.3114, 0.9183], ["O", 0.4731, 0.7895, 0.8433], ["Ba", 0.3925, 0.9585, 0.8617], ["O", 0.8246, 0.181, 0.6024], ["O", 0.4757, 0.2887, 0.8746], ["N", 0.5143, 0.5322, 0.9599], ["O", 0.2213, 0.9808, 0.7096], ["O", 0.8505, 0.7975, 0.7469], ["Ba", 0.9149, 0.3676, 0.7443], ["O", 0.8104, 0.6473, 0.9617], ["Ge", 0.7481, 0.6161, 0.7545], ["Ba", 0.0048, 0.6701, 0.6346], ["Ba", 0.9181, 0.87, 0.8733], ["Ge", 0.8111, 0.488, 0.81], ["O", 0.4279, 0.2452, 0.7227], ["Ba", 0.4596, 0.9905, 0.6969], ["Ge", 0.2987, 0.2176, 0.853], ["O", 0.9009, 0.1946, 0.8309], ["O", 0.0668, 0.4977, 0.877], ["O", 0.1852, 0.465, 0.7654], ["O", 0.6826, 0.6829, 0.9136], ["O", 0.5972, 0.6121, 0.7014], ["O", 0.6412, 0.8061, 0.6022], ["Ba", 0.2019, 0.166, 0.6766], ["Ba", 0.4592, 0.3095, 0.786], ["N", 0.8487, 0.3861, 0.6496], ["Ge", 0.8247, 0.331, 0.6156], ["Ge", 0.2568, 0.6509, 0.7586], ["N", 0.3479, 0.7294, 0.7909], ["O", 0.7932, 0.2498, 0.6991], ["N", 0.6697, 0.2707, 0.7747]]}, "definitions": "The barrier for holes is the channel's valence edge less the insulator's, and that for electrons is the insulator's conduction edge less the channel's. By our own rule, the glass's valence edge passes over one filled level for every 20 anions, which in oxides usually puts it 0.2 to 0.7 eV under the highest, and with nitrogen can put it further. Its conduction edge passes over up to as many empty levels that are spread over fewer than ten atoms.", "notes_on_the_results": {"why_null": "Most of this design's stacks have no gap, so charge can cross their interfaces and pin the line-up. The mean barriers are left null, as are those of each stack with no gap."}, "run_times": ["r²SCAN and HSE06 on the channel's crystal (4 atoms): 11 s on 16 vCPUs (Intel Xeon).", "melt, quench and vibrations of the glass with PET-MAD, 6 runs (104 atoms): 1,590 to 1,900 s each on 4 vCPUs (AMD EPYC).", "r²SCAN relaxation of the glass in the DFT code, 5 runs (104 atoms): 403 to 1,474 s each on 16 vCPUs (AMD EPYC, Intel Xeon).", "levels of the glass in the DFT code, once with HSE06 and twice with dielectric-dependent PBE0, 5 runs (104 atoms): 392 to 840 s each on 16 vCPUs (AMD EPYC, Intel Xeon).", "r²SCAN relaxation of the glass in the DFT code, with no result: 1,217 s on 16 vCPUs (Intel Xeon).", "melt and quench of the insulator on the channel with PET-MAD, 10 runs (285 atoms): 791 to 2,849 s each on 16 vCPUs (AMD EPYC, Intel Xeon).", "r²SCAN relaxation of the stack in the DFT code, 10 runs (375 atoms): 544 to 3,599 s each on 16 vCPUs (AMD EPYC, Intel Xeon)."]}